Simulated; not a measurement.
{"material": "amorphous AlPO₄ on InGaAs₂", "family": "amorphous insulators on silicon, germanium and other cubic channels", "design": {"channel": "InGaAs2", "host": "P", "guest": "Al", "share": 0.5, "nitrogen": 0}, "what": "one cell of amorphous AlPO₄", "formula": "Al19O76P19", "method": "Quenched from the melt with the learned potential PET-MAD, which also gave the vibrations, and relaxed with its cell in r²SCAN (our DFT code). The gap with vibrations is from one snapshot, so its difference from the gap at rest is noisy. A gap is at Γ. It passes over one filled level for every 20 anions, and up to as many empty ones that are spread over fewer than ten atoms. The optical permittivity is from r²SCAN in VASP.", "check_against_measurements": {"summary": "This method failed its check, against internal photoemission from one group on 12 channels and photoemission from seven groups on silicon. Between channels, a change in the insulator's conduction edge over the channel's valence edge was 0.68 eV off (root mean square), where 0.5 was allowed and predicting no change gives 0.70. A change of insulator was 0.69 eV off for electrons, against 0.64, and 0.87 for holes, against 0.92. Without silica, both were about twice as far off as predicting no change. Against internal photoemission, the conduction edges of insulators other than silica lay 0.5 eV too low on silicon, on average, and 0.5 eV too high on germanium. Barriers for holes were 0.7 eV too high on average, and Al₂O₃'s and HfO₂'s on silicon 0.9 to 2.3 eV too high. Nine of the alloy channels weren't compared, SiGe among them. The channel's gap, which the barrier for electrons subtracts, is unchecked, as are the density, the permittivity and the bonds.", "properties": {}}, "caveats": ["By our own rule, a cell is partly crystallised if its cations' strongest Bragg peak is over half a perfect crystal's. Glassy ones have 0.15 to 0.4 of it, and some lie between.", "The hybrid's gaps of these glasses can miss those of real films by about 2 eV either way. Silica's is 9.9 eV against a measured 8.9 (Afanas'ev and Stesmans, 2000)."], "quench_ps": 13.8, "partly_crystallised": false, "density_g_cm3": 2.282, "optical_permittivity_zz": 2.187, "gap_ev": {"r2scan": 5.24, "hse06": 6.327, "dielectric_dependent_pbe0": 9.228, "dielectric_dependent_pbe0_with_vibrations": 8.977}, "cations": {"Al": {"anions_around": 4.105, "median_bond_angstrom": 1.777}, "P": {"anions_around": 4.0, "median_bond_angstrom": 1.529}}, "largest_force_left_ev_angstrom": 0.021, "structure_from_learned_potential": {"lattice_angstrom": [[11.973, 0.0, 0.0], [0.0, 11.973, 0.0], [0.0, 0.0, 11.973]], "sites_fractional": [["P", 0.3781, 0.53, 0.721], ["Al", 0.4352, 0.7735, 0.9361], ["Al", 0.6453, 0.1244, 0.6851], ["Al", 0.9627, 0.9692, 0.3533], ["P", 0.4926, 0.944, 0.5136], ["O", 0.4452, 0.1118, 0.2919], ["O", 0.582, 0.2256, 0.6011], ["O", 0.4973, 0.8662, 0.6276], ["P", 0.8932, 0.5023, 0.0653], ["O", 0.5098, 0.8391, 0.8321], ["O", 0.5239, 0.2259, 0.1083], ["O", 0.2565, 0.1111, 0.1862], ["Al", 0.7983, 0.5787, 0.2699], ["O", 0.4509, 0.8805, 0.4191], ["O", 0.6669, 0.2233, 0.2992], ["O", 0.0278, 0.5021, 0.733], ["O", 0.3051, 0.5101, 0.2858], ["O", 0.735, 0.8676, 0.0707], ["O", 0.4719, 0.5495, 0.7957], ["Al", 0.0466, 0.5348, 0.588], ["O", 0.1041, 0.3711, 0.3346], ["P", 0.9146, 0.7343, 0.4581], ["Al", 0.6446, 0.3709, 0.3157], ["Al", 0.733, 0.9152, 0.4527], ["O", 0.3419, 0.2004, 0.7117], ["O", 0.5811, 0.3954, 0.0028], ["O", 0.3023, 0.6888, 0.44], ["O", 0.1834, 0.5582, 0.5498], ["O", 0.0105, 0.4091, 0.5181], ["Al", 0.2357, 0.3897, 0.261], ["O", 0.9751, 0.8268, 0.3938], ["P", 0.2311, 0.6245, 0.8876], ["P", 0.6621, 0.3077, 0.5424], ["O", 0.4081, 0.8668, 0.0545], ["O", 0.7557, 0.271, 0.9975], ["O", 0.6843, 0.6606, 0.2307], ["O", 0.9834, 0.6668, 0.5411], ["P", 0.8373, 0.994, 0.735], ["O", 0.4271, 0.0472, 0.5518], ["P", 0.4426, 0.772, 0.1331], ["O", 0.6546, 0.0316, 0.1784], ["P", 0.2637, 0.6598, 0.5566], ["O", 0.5992, 0.3777, 0.4567], ["P", 0.5034, 0.3511, 0.1044], ["P", 0.7071, 0.386, 0.9735], ["O", 0.1687, 0.316, 0.7193], ["O", 0.5151, 0.6571, 0.3492], ["O", 0.0672, 0.0428, 0.423], ["O", 0.1042, 0.352, 0.9312], ["P", 0.0394, 0.3207, 0.4307], ["P", 0.1619, 0.1087, 0.4723], ["O", 0.8365, 0.0584, 0.0593], ["O", 0.8952, 0.5885, 0.1569], ["O", 0.377, 0.597, 0.6101], ["O", 0.1827, 0.3564, 0.1239], ["O", 0.011, 0.1677, 0.0815], ["Al", 0.3246, 0.0687, 0.653], ["O", 0.8989, 0.6898, 0.7589], ["O", 0.2283, 0.7515, 0.6295], ["O", 0.3578, 0.4034, 0.683], ["O", 0.9478, 0.3945, 0.1003], ["O", 0.7194, 0.3825, 0.6301], ["O", 0.5429, 0.8119, 0.2096], ["O", 0.3221, 0.278, 0.3028], ["O", 0.5447, 0.4063, 0.2111], ["O", 0.1269, 0.2345, 0.4903], ["O", 0.6175, 0.9844, 0.5087], ["O", 0.8261, 0.8036, 0.5339], ["Al", 0.3659, 0.6325, 0.3221], ["P", 0.3229, 0.1517, 0.2803], ["Al", 0.5704, 0.1427, 0.2223], ["O", 0.9425, 0.2488, 0.4], ["O", 0.9316, 0.5438, 0.9527], ["O", 0.308, 0.7237, 0.8905], ["O", 0.8266, 0.0174, 0.3956], ["O", 0.7545, 0.2358, 0.4916], ["O", 0.1121, 0.6644, 0.8774], ["Al", 0.058, 0.3067, 0.0636], ["P", 0.2916, 0.309, 0.7512], ["Al", 0.8053, 0.1811, 0.3648], ["P", 0.6033, 0.7318, 0.2966], ["O", 0.1944, 0.066, 0.5867], ["O", 0.9162, 0.3072, 0.7784], ["O", 0.859, 0.0613, 0.8405], ["O", 0.5598, 0.0262, 0.7495], ["O", 0.9743, 0.9999, 0.2095], ["O", 0.8617, 0.1742, 0.2269], ["O", 0.3615, 0.9669, 0.7531], ["O", 0.8563, 0.6556, 0.3805], ["O", 0.267, 0.1032, 0.3987], ["O", 0.9423, 0.9368, 0.686], ["Al", 0.7582, 0.1432, 0.9143], ["Al", 0.8661, 0.8043, 0.6885], ["Al", 0.7781, 0.3324, 0.7542], ["P", 0.4826, 0.9255, 0.7445], ["O", 0.4868, 0.6859, 0.0464], ["O", 0.7248, 0.4271, 0.8565], ["O", 0.7765, 0.065, 0.6462], ["O", 0.2585, 0.5558, 0.7762], ["O", 0.3886, 0.3855, 0.0717], ["O", 0.3154, 0.3294, 0.8735], ["O", 0.7624, 0.8884, 0.7532], ["Al", 0.0468, 0.3618, 0.7935], ["Al", 0.2551, 0.3931, 0.9959], ["O", 0.7623, 0.4731, 0.0547], ["O", 0.6996, 0.2098, 0.7942], ["Al", 0.9855, 0.6071, 0.8306], ["O", 0.7642, 0.4459, 0.3022], ["P", 0.9253, 0.101, 0.1481], ["P", 0.7115, 0.9867, 0.0722], ["O", 0.352, 0.7271, 0.2081], ["O", 0.6702, 0.8094, 0.3726], ["O", 0.2471, 0.5413, 0.9814], ["O", 0.6606, 0.0475, 0.9708]]}, "structure_after_r2scan": {"lattice_angstrom": [[11.917, -0.077, -0.101], [-0.077, 11.509, 0.157], [-0.101, 0.157, 12.296]], "sites_fractional": [["P", 0.3786, 0.5395, 0.724], ["Al", 0.4373, 0.7789, 0.9465], ["Al", 0.6458, 0.1302, 0.6803], ["Al", 0.9624, 0.9707, 0.3578], ["P", 0.4976, 0.9354, 0.5277], ["O", 0.4421, 0.0941, 0.2868], ["O", 0.5917, 0.2309, 0.5867], ["O", 0.5049, 0.8561, 0.6414], ["P", 0.8944, 0.5139, 0.0624], ["O", 0.5202, 0.8354, 0.8437], ["O", 0.5227, 0.2237, 0.1102], ["O", 0.2423, 0.0879, 0.2013], ["Al", 0.8016, 0.5779, 0.2651], ["O", 0.4538, 0.8688, 0.4376], ["O", 0.659, 0.217, 0.3051], ["O", 0.0306, 0.4994, 0.7332], ["O", 0.3073, 0.5092, 0.2792], ["O", 0.719, 0.8564, 0.0648], ["O", 0.4736, 0.559, 0.7973], ["Al", 0.0487, 0.5263, 0.5899], ["O", 0.108, 0.374, 0.3328], ["P", 0.9115, 0.7262, 0.4586], ["Al", 0.6448, 0.3719, 0.3107], ["Al", 0.7327, 0.913, 0.4531], ["O", 0.3443, 0.1971, 0.72], ["O", 0.5813, 0.3984, 0.9999], ["O", 0.2991, 0.6834, 0.4373], ["O", 0.1863, 0.5539, 0.5572], ["O", 0.0137, 0.4019, 0.5129], ["Al", 0.2361, 0.3854, 0.2556], ["O", 0.972, 0.8216, 0.3936], ["P", 0.2299, 0.6349, 0.8827], ["P", 0.6734, 0.3201, 0.5339], ["O", 0.412, 0.879, 0.0565], ["O", 0.756, 0.2731, 0.9899], ["O", 0.6824, 0.6588, 0.2324], ["O", 0.9817, 0.658, 0.5409], ["P", 0.8336, 0.9957, 0.7349], ["O", 0.4333, 0.0429, 0.5624], ["P", 0.4374, 0.7798, 0.1382], ["O", 0.6535, 0.0259, 0.1756], ["P", 0.2637, 0.6631, 0.5533], ["O", 0.6098, 0.3945, 0.4492], ["P", 0.505, 0.3541, 0.1015], ["P", 0.7068, 0.3929, 0.9681], ["O", 0.1669, 0.3092, 0.7267], ["O", 0.513, 0.6532, 0.3467], ["O", 0.0733, 0.0321, 0.4294], ["O", 0.103, 0.3504, 0.9323], ["P", 0.0462, 0.3161, 0.4264], ["P", 0.1702, 0.0998, 0.4757], ["O", 0.8335, 0.048, 0.0638], ["O", 0.8941, 0.6002, 0.1528], ["O", 0.3789, 0.6077, 0.6136], ["O", 0.1833, 0.355, 0.1213], ["O", 0.0039, 0.1676, 0.0849], ["Al", 0.3295, 0.063, 0.6589], ["O", 0.8902, 0.681, 0.7501], ["O", 0.2264, 0.7636, 0.6131], ["O", 0.3554, 0.4078, 0.6903], ["O", 0.9496, 0.402, 0.0983], ["O", 0.727, 0.3934, 0.625], ["O", 0.5412, 0.8171, 0.2121], ["O", 0.3222, 0.2679, 0.2949], ["O", 0.5485, 0.4117, 0.2039], ["O", 0.1379, 0.2315, 0.4857], ["O", 0.6231, 0.9782, 0.5193], ["O", 0.825, 0.7994, 0.5314], ["Al", 0.3627, 0.6355, 0.3217], ["P", 0.3194, 0.1353, 0.283], ["Al", 0.5674, 0.1346, 0.2224], ["O", 0.9525, 0.2371, 0.3915], ["O", 0.9359, 0.5588, 0.9539], ["O", 0.3088, 0.7373, 0.892], ["O", 0.8264, 0.02, 0.3979], ["O", 0.7679, 0.2537, 0.4825], ["O", 0.1116, 0.6765, 0.8647], ["Al", 0.0556, 0.3089, 0.0625], ["P", 0.2913, 0.3072, 0.7579], ["Al", 0.806, 0.1857, 0.3606], ["P", 0.6025, 0.731, 0.2957], ["O", 0.2007, 0.0589, 0.5899], ["O", 0.9104, 0.3077, 0.7859], ["O", 0.8486, 0.0548, 0.8437], ["O", 0.5653, 0.0279, 0.7514], ["O", 0.969, 0.0003, 0.2181], ["O", 0.85, 0.1776, 0.2216], ["O", 0.3678, 0.9578, 0.7586], ["O", 0.851, 0.6447, 0.3843], ["O", 0.2756, 0.0923, 0.4061], ["O", 0.9401, 0.9383, 0.6921], ["Al", 0.7491, 0.1443, 0.9073], ["Al", 0.8601, 0.8022, 0.6819], ["Al", 0.7748, 0.343, 0.7535], ["P", 0.4905, 0.92, 0.7523], ["O", 0.4746, 0.6849, 0.0592], ["O", 0.7211, 0.438, 0.8532], ["O", 0.7818, 0.0798, 0.6492], ["O", 0.2598, 0.5675, 0.7753], ["O", 0.3896, 0.3895, 0.0679], ["O", 0.3148, 0.3282, 0.877], ["O", 0.7543, 0.8864, 0.7402], ["Al", 0.046, 0.3558, 0.7978], ["Al", 0.2546, 0.3931, 0.995], ["O", 0.7634, 0.4821, 0.0467], ["O", 0.6915, 0.2173, 0.7902], ["Al", 0.9851, 0.6083, 0.8252], ["O", 0.7721, 0.4357, 0.2887], ["P", 0.9168, 0.1004, 0.1512], ["P", 0.7058, 0.9815, 0.0711], ["O", 0.3453, 0.7422, 0.2139], ["O", 0.6707, 0.8102, 0.3697], ["O", 0.242, 0.5463, 0.9749], ["O", 0.6545, 0.0492, 0.9728]]}, "run_times": ["r²SCAN and HSE06 on the channel's crystal in our DFT code (8 atoms): 279 s on 16 vCPUs (AMD EPYC).", "melt, quench and vibrations of the glass with PET-MAD, 6 runs (114 atoms): 1,860 to 2,666 s each on 4 vCPUs (AMD EPYC, Intel Xeon).", "r²SCAN relaxation of the glass in our DFT code, 6 runs (114 atoms): 264 to 468 s each on 16 vCPUs (AMD EPYC, Intel Xeon).", "levels of the glass in our DFT code, once with HSE06 and twice with dielectric-dependent PBE0, 6 runs (114 atoms): 201 to 422 s each on 16 vCPUs (AMD EPYC).", "melt and quench of the insulator on the channel with PET-MAD, 10 runs (256 atoms): 673 to 1,844 s each on 16 vCPUs (AMD EPYC, Intel Xeon).", "r²SCAN relaxation of the stack in our DFT code, 10 runs (256 atoms): 275 to 717 s each on 16 vCPUs (AMD EPYC, Intel Xeon)."]}